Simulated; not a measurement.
{"formula": "Mg2Pd2In", "space_group": "R-3m", "property": "relaxed structure and formation energy", "method": {"name": "r²SCAN", "program": "dft", "known_error": "On alloys and other crystals with few anions or none in our tests, it missed measured formation enthalpies by 0.05 eV per atom and volumes by 1.5% on average. Its competing phases and elements may have used any of our builds. Put on one zero, their energies agreed within 0.13 meV per atom in nine of ten, but about one magnetic run in fifty ended in another state."}, "notes": ["A learned potential took the relaxation's first steps, and DFT finished it. No distortion of lower symmetry was looked for, except any that an order of spins or orbitals brings, so the crystal may be unstable against one.", "The hull is built from a list of measured and predicted phases of these elements, in the same method. Most of those were relaxed by a learned potential and then loosely by DFT, which in a few left the potential's cell as it was.", "In our tests the cohesive energies of 22 transition metals missed by 0.4 eV per atom on average, and a compound carries its elements' errors in proportion.", "The states at the Fermi level are averaged over about 0.1 eV.", "The formation energy is relative to hcp Mg, fcc Pd (ferromagnetic in r²SCAN, unlike the real metal; the moments lower that metal by about 10 meV per Pd atom) and tetragonal In."], "values": {"formation_energy_eV_per_atom": -0.587, "energy_above_hull_meV_per_atom": 28, "cohesive_energy_eV_per_atom": 3.39, "band_gap_eV": 0.0, "states_at_fermi_level_per_eV_per_atom": 0.34, "unenhanced_sommerfeld_coefficient_mJ_per_K2_per_mol_of_atoms": 0.8, "density_g_per_cm3": 7.22, "volume_Å3_per_atom": 17.31, "magnetic_order": "none", "dimensions_of_bonding": 3, "is_polar": false, "nearest_neighbours_Å": {"Mg–Pd": 2.71, "Pd–In": 2.81}, "neighbours": {"Mg": "4 Pd (3 at 2.71 and 1 at 2.76 Å), 3 Mg at 2.96 Å and 4 In (1 at 3.13 and 3 at 3.14 Å)", "Pd": "4 Mg (3 at 2.71 and 1 at 2.76 Å), 3 In at 2.81 Å and 1 Pd at 2.83 Å", "In": "6 Pd at 2.81 Å and 8 Mg (2 at 3.13 and 6 at 3.14 Å)"}, "lowest_mixture_of_other_formulas": [{"formula": "MgPd", "space_group": "Pm-3m", "share_of_atoms": 0.4, "formation_energy_eV_per_atom": -0.717, "structure_is_from": "the Materials Project"}, {"formula": "MgPd2In2", "space_group": "P-3m1", "share_of_atoms": 0.333, "formation_energy_eV_per_atom": -0.617, "structure_is_from": "Alexandria"}, {"formula": "Mg2PdIn", "space_group": "P4/mmm", "share_of_atoms": 0.267, "formation_energy_eV_per_atom": -0.461, "structure_is_from": "Alexandria"}], "energy_above_that_mixture_meV_per_atom": 28}, "structure": {"cell": {"a": 4.529, "c": 14.614}, "sites": [["Mg", "6c", 0, 0, 0.2142], ["Pd", "6c", 0, 0, 0.4031], ["In", "3a", 0, 0, 0]], "relaxed_in": "r²SCAN", "before_relaxation": {"source": "a calculated one from the Alexandria database", "space_group": "R-3m", "cell": {"a": 4.566, "c": 14.746}, "sites": [["Mg", "6c", 0, 0, 0.2143], ["Pd", "6c", 0, 0, 0.4034], ["In", "3a", 0, 0, 0]]}}, "notes_on_the_results": {"notes": ["Another structure of this formula, one from Alexandria in space group P4/mbm, lies 6 meV per atom above the crystal.", "No lower state came from starting with parallel spins."]}, "run_times": {"relaxation_and_ground_state": ["The learned potential PET-MAD, first guess at the structure, which DFT may not use (5 atoms): 14 s on 4 vCPUs (AMD EPYC).", "r²SCAN single point, 5 runs (5 atoms): from 5 s (432 k-points, light settings) to 10 s (11×11×11 k-mesh) on 4 vCPUs (AMD EPYC), summing to 37 s.", "r²SCAN relaxation (5 atoms, 448 k-points, 5 steps): 11 s on 4 vCPUs (AMD EPYC).", "r²SCAN relaxation (5 atoms, 11×11×11 k-mesh, 4 steps): 6 s on 16 vCPUs (AMD EPYC).", "r²SCAN single point with band energies (5 atoms, 675 k-points, bands at 264 k-points): 16 s on 4 vCPUs (AMD EPYC).", "Together these used 6.8 vCPU-minutes."]}}